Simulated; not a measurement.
{"formula": "C10H10K2O8S2", "space_group": "P2_1/c", "property": "electric field gradients and quadrupole couplings", "method": {"name": "r²SCAN+rVV10", "program": "dft", "known_error": "In our tests on 74 crystals, 83 quadrupole couplings of various elements lay typically 10% from the measured ones, and within 25% four times in five, though small ones can be far off."}, "notes": ["The gradients are for atoms at rest. Vzz is the tensor's principal value of largest size. A coupling is the size of eQVzz/h, for the isotope's tabulated quadrupole moment Q (Stone, IAEA, INDC(NDS)-0833, 2021). A site's number counts its element's sites in the structure's order.", "Our tests had no ²H. Where water or a CH₃, NH₃ or NH₄ group turns, a measured coupling is an average, and can be far smaller.", "The remaining notes are on the crystal's structure and ground state.", "The gap in r²SCAN+rVV10 is typically 20 to 30% too narrow, by our tests."], "caution": "Some of these results are doubtful; see the notes after them.", "structure": {"cell": {"a": 11.03, "b": 8.271, "c": 7.927, "beta": 103.79}, "sites": [["K", "4e", 0.0268, 0.2282, 0.1976], ["H", "4e", 0.1524, 0.5507, 0.5618], ["H", "4e", 0.182, 0.0309, 0.9002], ["H", "4e", 0.2992, 0.2103, 0.4704], ["H", "4e", 0.3517, 0.6492, 0.6287], ["H", "4e", 0.4314, 0.0847, 0.8847], ["C", "4e", 0.3624, 0.6058, 0.05], ["C", "4e", 0.393, 0.179, 0.4636], ["C", "4e", 0.4091, 0.7588, 0.0894], ["C", "4e", 0.4371, 0.0195, 0.5031], ["C", "4e", 0.4679, 0.205, 0.918], ["O", "4e", 0.1336, 0.0436, 0.9874], ["O", "4e", 0.1369, 0.5122, 0.8925], ["O", "4e", 0.1572, 0.7173, 0.1165], ["O", "4e", 0.2158, 0.0613, 0.6951], ["S", "4e", 0.2069, 0.5659, 0.0639]], "relaxed_in": "r²SCAN+rVV10", "starting_structure": "a measured one from the Crystallography Open Database"}, "values": {"sites": {"K": {"Vzz_1e21_V_per_m2": -1.42, "asymmetry": 0.87, "Vzz_axis": "at 39° to its shortest bond (to O)", "isotope": "39K", "quadrupole_coupling_size_MHz": 2.06, "highest_NQR_line_MHz": 1.15}, "H1": {"Vzz_1e21_V_per_m2": 3.97, "asymmetry": 0.11, "isotope": "2H", "quadrupole_coupling_size_MHz": 0.274, "highest_NQR_line_MHz": 0.213}, "H2": {"Vzz_1e21_V_per_m2": 3.63, "asymmetry": 0.14, "isotope": "2H", "quadrupole_coupling_size_MHz": 0.251, "highest_NQR_line_MHz": 0.197}, "H3": {"Vzz_1e21_V_per_m2": 2.87, "asymmetry": 0.08, "isotope": "2H", "quadrupole_coupling_size_MHz": 0.198, "highest_NQR_line_MHz": 0.153}, "H4": {"Vzz_1e21_V_per_m2": 2.87, "asymmetry": 0.05, "isotope": "2H", "quadrupole_coupling_size_MHz": 0.199, "highest_NQR_line_MHz": 0.151}, "H5": {"Vzz_1e21_V_per_m2": 2.88, "asymmetry": 0.06, "isotope": "2H", "quadrupole_coupling_size_MHz": 0.199, "highest_NQR_line_MHz": 0.152}, "C1": {"Vzz_1e21_V_per_m2": -2.06, "asymmetry": 0.17}, "C2": {"Vzz_1e21_V_per_m2": 3.22, "asymmetry": 0.3}, "C3": {"Vzz_1e21_V_per_m2": 3.24, "asymmetry": 0.09}, "C4": {"Vzz_1e21_V_per_m2": 2.44, "asymmetry": 0.35}, "C5": {"Vzz_1e21_V_per_m2": 3.12, "asymmetry": 0.17}, "O1": {"Vzz_1e21_V_per_m2": -14.2, "asymmetry": 0.81, "isotope": "17O", "quadrupole_coupling_size_MHz": 8.81, "highest_NQR_line_MHz": 2.4}, "O2": {"Vzz_1e21_V_per_m2": 12.3, "asymmetry": 0.13, "isotope": "17O", "quadrupole_coupling_size_MHz": 7.59, "highest_NQR_line_MHz": 2.27}, "O3": {"Vzz_1e21_V_per_m2": 12.4, "asymmetry": 0.17, "isotope": "17O", "quadrupole_coupling_size_MHz": 7.65, "highest_NQR_line_MHz": 2.28}, "O4": {"Vzz_1e21_V_per_m2": 12.3, "asymmetry": 0.05, "isotope": "17O", "quadrupole_coupling_size_MHz": 7.62, "highest_NQR_line_MHz": 2.28}, "S": {"Vzz_1e21_V_per_m2": -1.3, "asymmetry": 0.3, "isotope": "33S", "quadrupole_coupling_size_MHz": 2.18, "highest_NQR_line_MHz": 1.1}}}, "ground_state": {"method": "r²SCAN+rVV10", "program": "dft", "energy_above_hull_meV_per_atom": 150, "magnetic_order": "none"}, "notes_on_the_results": {"notes": ["Where the asymmetry is near 1, Vzz's sign and axis say little."]}, "run_times": {"this_property": ["r²SCAN+rVV10 single point with electric field gradients (64 atoms, 60 k-points): 25 s on 16 vCPUs (AMD EPYC)."]}}